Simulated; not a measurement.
{"formula": "ScNbSb", "space_group": "Pnma", "property": "orbital make-up of the electronic states", "method": {"name": "r²SCAN, with Löwdin's projections of the states", "program": "our DFT code", "known_error": "In our tests on 61 crystals, our DFT code and VASP agreed within 0.05 eV on a centre and 1 point on a share nine times in ten, but another choice of orbitals often changes a share by 10 to 60% of itself, and typically moves a centre by 0.1 eV, or by 0.3 for an early metal's d and 0.7 for a metal's p."}, "notes": ["Our DFT code projects the states on free atoms' orbitals, made orthogonal by Löwdin's method, and our own script averages over energy, so counts and shares are approximate.", "A shell's centre is the mean energy of the middle 80% of its filled states, over all its element's atoms, and its marks are the means around their 10% and 90% points. Its count includes its share of the bonds, so a formally empty shell has one too.", "Energies are from the Fermi level, and states are counted down to −17 eV. A shell may have gaps between its marks, so its centre is a mean and needn't be a level. Weight in a distant band can pull a mark far out, and the centre too.", "Densities of states are of both spins, and are converged to about 5%, except beside narrow peaks and in dips. Those at the Fermi level are averaged over about 0.1 eV, so beside a steep edge they take in its tail.", "The rest of the states lies in shells that aren't named, such as most elements' outer s, or in no orbital, as between the atoms. Most metals' empty p shells aren't projected on, so their neighbours' counts and shares take in part of that weight.", "The d shell of Sc is wide enough to take in part of the neighbours' states, so its weight in the filled states and at the Fermi level can be too high.", "These states are calculated without spin–orbit coupling, which would split Sb 5p."], "values": {"filled_shells": {"Sc 3d": {"electrons_per_atom": 1.9, "centre_eV": -1.64, "lower_mark_eV": -5.3, "upper_mark_eV": -0.3}, "Nb 4d": {"electrons_per_atom": 4.5, "centre_eV": -1.78, "lower_mark_eV": -4.8, "upper_mark_eV": -0.5}, "Sb 5s": {"electrons_per_atom": 1.4, "centre_eV": -10.23, "lower_mark_eV": -10.8, "upper_mark_eV": -8.3}, "Sb 5p": {"electrons_per_atom": 3.7, "centre_eV": -3.62, "lower_mark_eV": -5.0, "upper_mark_eV": -1.8}}, "states_at_the_fermi_level_per_eV_per_atom": 0.46, "mean_states_per_eV_per_atom_in_ranges_from_the_fermi_level": {"−1.5 to 0 eV": 1.0, "−0.3 to 0 eV": 0.51, "0 to 0.3 eV": 0.42, "0 to 1.5 eV": 0.55}, "shares_at_the_fermi_level_percent": {"Nb 4d": 47, "Sc 3d": 41, "Sb 5p": 4, "the rest": 8}, "states_at_the_fermi_level_per_eV_per_atom_of_its_element": {"Sc 3d": 0.56, "Nb 4d": 0.64, "Sb 5s": 0.006, "Sb 5p": 0.058}}, "structure": {"cell": {"a": 7.421, "b": 3.828, "c": 8.95}, "sites": [["Sc", "4c", 0.0589, 0.25, 0.1636], ["Nb", "4c", 0.1198, 0.25, 0.5555], ["Sb", "4c", 0.2412, 0.25, 0.8577]], "relaxed_in": "r²SCAN", "starting_structure": "a calculated one from the Alexandria database"}, "ground_state": {"method": "r²SCAN", "program": "our DFT code", "energy_above_hull_meV_per_atom": 71, "magnetic_order": "none"}, "notes_on_the_results": {"notes": ["Within 1.5 eV of the Fermi level the density of states, per eV and atom and averaged over about 0.1 eV, is highest (1.60) at −1.25 eV. It stays above half of that from −1.58 to −0.43 eV, which reaches beyond those 1.5 eV. Within 1.5 eV of the Fermi level it is lowest (0.31) at +0.45 eV."]}, "run_times": {"this_property": ["Our DFT code, r²SCAN single point with density of states (12 atoms, 180 k-points, 1,224-point k-mesh for the density of states): 21 s on 16 vCPUs (AMD EPYC)."]}}